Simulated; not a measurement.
{"formula": "C7H12Cl3CuNO", "space_group": "P-1", "property": "band gap", "method": {"name": "HSE06, without phonons or spin–orbit coupling", "program": "dft", "known_error": "In our tests on nine magnetic oxides of copper, HSE06's gap was always wider than the measured one, by 1.4 eV on average."}, "notes": ["Whether the gap is direct is judged in the zone of the magnetic cell, which is twice as large as the crystal's primitive cell and folds its bands.", "Excitations within a partly filled d shell can absorb light far below this gap.", "The remaining notes are on the crystal's structure and ground state.", "r²SCAN binds monovalent Cu in oxides too weakly against divalent Cu and the metal, by about 0.1 eV for each Cu atom in our test against measurement. So it makes Cu₂O unstable against CuO and Cu, though the real one is stable. r²SCAN binds monovalent Cu in halides too weakly against divalent Cu and the metal, by 0.3 to 0.5 eV for each Cu atom in our tests against measurement. So it makes the real CuCl, CuBr and CuI unstable, and halides with less Cu too stable.", "r²SCAN+rVV10 can choose the wrong magnetic order, or give one to a crystal that really has none."], "structure": {"cell": {"a": 8.521, "b": 8.73, "c": 8.755, "alpha": 60.28, "beta": 87.5, "gamma": 74.07}, "sites": [["N", "2i", 0.2244, 0.4269, 0.388], ["H", "2i", 0.0019, 0.9373, 0.1481], ["H", "2i", 0.0591, 0.7262, 0.6561], ["H", "2i", 0.0893, 0.9633, 0.7238], ["H", "2i", 0.0979, 0.8591, 0.3593], ["H", "2i", 0.0992, 0.328, 0.2054], ["H", "2i", 0.13, 0.1041, 0.392], ["H", "2i", 0.1633, 0.2335, 0.8728], ["H", "2i", 0.2454, 0.4765, 0.2571], ["H", "2i", 0.3218, 0.4618, 0.7307], ["H", "2i", 0.3568, 0.5833, 0.4062], ["H", "2i", 0.433, 0.0111, 0.1571], ["H", "2i", 0.4369, 0.0043, 0.3403], ["Cu", "2i", 0.4237, 0.7546, 0.873], ["C", "2i", 0.0204, 0.0923, 0.7182], ["C", "2i", 0.0734, 0.2512, 0.3416], ["C", "2i", 0.1141, 0.2304, 0.6368], ["C", "2i", 0.1382, 0.3038, 0.4576], ["C", "2i", 0.1807, 0.289, 0.7337], ["C", "2i", 0.27, 0.4158, 0.656], ["C", "2i", 0.2909, 0.4836, 0.4801], ["O", "2i", 0.4305, 0.0859, 0.212], ["Cl", "2i", 0.2891, 0.5382, 0.9879], ["Cl", "2i", 0.359, 0.8338, 0.083], ["Cl", "2i", 0.3871, 0.802, 0.5945]], "relaxed_in": "r²SCAN+rVV10", "starting_structure": "a measured one from the Crystallography Open Database"}, "values": {"band_gap_eV": 3.37, "gap_type": "indirect", "least_direct_gap_eV": 3.44, "sizes_of_the_largest_moments_within_atomic_spheres_μB": {"Cu": 0.69}}, "ground_state": {"method": "r²SCAN+rVV10", "program": "dft", "energy_above_hull_meV_per_atom": 101, "band_gap_eV": 1.51, "magnetic_order": "antiferromagnetic"}, "run_times": {"this_property": ["HSE06 single point with band energies (100 atoms, 4 k-points, bands at 5 k-points, spin-polarised): 1.8 min on 32 vCPUs (Intel Xeon)."]}}